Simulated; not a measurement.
{"formula": "MnBO3", "space_group": "C2/c", "property": "band gap and magnetic moments under pressure", "method": {"name": "r²SCAN+U (U = 1.7 eV on Mn), from cells of slightly less and more volume with the shape and atoms relaxed, at 0 K", "program": "dft", "known_error": "In our tests of r²SCAN on nine mostly stiff crystals without moments, the gap's dE/d ln V was on average 1.0 eV from the measured one and its dE/dP 7 meV per GPa, though a soft crystal's error per GPa can be many times that, and those tests say nothing of a magnet's slopes."}, "notes": ["The remaining notes are on the crystal's structure and ground state.", "In our tests on oxides, the gap in r²SCAN with a U missed measured ones by 0.5 eV on average, and was about as often too wide as too narrow.", "r²SCAN+U can choose the wrong magnetic order, or give one to a crystal that really has none."], "values": {"gap_slope_with_pressure_meV_per_GPa": -8.3, "gap_slope_with_log_volume_eV": 1.22, "least_direct_gap_slope_with_log_volume_eV": 1.78, "log_moment_slope_with_log_volume": 0.23, "hydrostatic_bulk_modulus_GPa": 147}, "structure": {"cell": {"a": 8.234, "b": 4.543, "c": 5.825, "beta": 122.88}, "sites": [["Mn", "4c", 0.25, 0.25, 0], ["B", "4e", 0, 0.2352, 0.25], ["O", "4e", 0, 0.5404, 0.25], ["O", "8f", 0.1507, 0.0871, 0.2653]], "relaxed_in": "r²SCAN+U (U = 1.7 eV on Mn)", "starting_structure": "a calculated one from the Materials Project"}, "ground_state": {"method": "r²SCAN+U", "program": "dft", "energy_above_hull_meV_per_atom": 0, "band_gap_eV": 0.5, "magnetic_order": "ferromagnetic"}, "notes_on_the_results": {"notes": ["With 2% less and more volume (steps of 0.02 in ln V), and the shape and atoms relaxed, in the same magnetic order, the pressure changes by +3.13 and −2.74 GPa, which is a bulk modulus of 147 GPa. Each 1% of volume changes a by 0.32%, b by 0.15% and c by 0.66%, and the angles too.", "The r²SCAN+U gap changes by −25 meV when squeezed and by +23 meV when stretched, so dE/d ln V is 1.22 eV and dE/dP is −8.3 meV per GPa.", "The least direct gap changes by −38 meV when squeezed and by +33 meV when stretched, so its dE/d ln V is 1.78 eV and its dE/dP is −12.1 meV per GPa.", "The integral of the spin density's size, which is 0.84 μB per atom, changes by −0.44% when squeezed and by +0.46% when stretched, so d ln m/d ln V is 0.23. The net moment doesn't change.", "The remaining notes are on the crystal's structure and ground state.", "The gap depends on the magnetic order: on the k-points of the final runs in r²SCAN+U, an order with opposed spins at +7.6 meV per Mn has a gap about 0.5 eV wider than the given order's."]}, "run_times": {"this_property": ["r²SCAN+U relaxation in a fixed cell, 7 runs (10 atoms, 400 k-points, spin-polarised): from 12 s (2 steps) to 23 s (5 steps) on 16 vCPUs (AMD EPYC), summing to 2.1 min.", "r²SCAN+U single point with band energies, 3 runs (10 atoms, 400 k-points, spin-polarised): from 10 s (bands at 91 k-points) to 13 s (bands at 90 k-points) on 16 vCPUs (AMD EPYC), summing to 34 s.", "Together these used 43 vCPU-minutes."]}}